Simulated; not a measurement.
{"formula": "Sr3MgSb2O9", "space_group": "P-3m1", "property": "phonon spectrum", "method": {"name": "harmonic phonons by finite displacements in r²SCAN", "program": "Our DFT code for the forces and phonopy 4.13 for the interpolation, with our own scripts for the force constants and sums", "known_error": "In our tests of r²SCAN, 11 of 136 crystals with a measured structure had an imaginary mode, and in 7 crystals whose lowest mode was at 20i to 73i cm⁻¹, VASP's lay within 9 cm⁻¹ of it."}, "notes": ["The force constants are from frozen waves at 4 distinct wavevectors, on a superlattice that is at least 11 Å across.", "The LO–TO splitting is from Born charges and ε∞ found by perturbation theory in our DFT code with r²SCAN.", "The zone's boundary is listed only where a wave doubles the cell.", "The dispersion's lines are in the reciprocal axes of the conventional cell, and run from Γ up to the wave that doubles the primitive cell. A point with * is interpolated, which is least sure for the lowest branches, and can make a real mode imaginary. At ζ = 0 the longitudinal modes have their shift for that direction.", "A negative frequency is an imaginary one.", "The values leave out spin–orbit coupling.", "The remaining notes are on the crystal's structure and ground state.", "The gap in r²SCAN is typically 20 to 30% too narrow, by our tests."], "caution": "Some of these results are doubtful; see the notes after them.", "structure": {"cell": {"a": 5.638, "c": 6.935}, "sites": [["Sr", "1a", 0, 0, 0], ["Sr", "2d", "1/3", "2/3", 0.3481], ["Mg", "1b", 0, 0, 0.5], ["Sb", "2d", "1/3", "2/3", 0.8264], ["O", "3e", 0.5, 0, 0], ["O", "6i", 0.1687, 0.8313, 0.674]], "relaxed_in": "r²SCAN", "starting_structure": "a calculated one from the Alexandria database"}, "values": {"has_imaginary_modes": true, "most_imaginary_frequency_cm-1": -137, "most_imaginary_at": "A", "highest_frequency_cm-1": 814, "optical_frequencies_at_gamma_cm-1": [-71, -63, -63, 77, 97, 99, 99, 104, 104, 109, 109, 119, 126, 129, 129, 221, 221, 230, 260, 280, 280, 286, 286, 292, 346, 351, 351, 370, 370, 376, 376, 404, 426, 579, 579, 674, 674, 703, 715, 715, 804, 814], "frequencies_at_zone_boundary_cm-1": {"A": [-137, -137, -134, 73, 73, 78, 78, 106, 109, 109, 126, 133, 133, 140, 141, 141, 158, 158, 212, 216, 230, 230, 275, 275, 292, 292, 334, 334, 364, 366, 366, 373, 387, 387, 422, 459, 569, 569, 687, 687, 708, 708, 789, 806, 813], "M": [-117, 79, 85, 97, 97, 99, 104, 110, 116, 126, 127, 139, 147, 153, 158, 166, 186, 197, 221, 235, 239, 259, 269, 270, 297, 307, 318, 323, 330, 338, 350, 394, 397, 418, 425, 451, 572, 651, 660, 687, 708, 723, 789, 798, 803], "L": [-58, 82, 83, 94, 99, 100, 100, 113, 115, 119, 126, 130, 144, 160, 160, 161, 166, 212, 218, 234, 248, 252, 269, 277, 305, 309, 316, 326, 330, 334, 355, 363, 373, 427, 432, 455, 582, 653, 674, 681, 716, 724, 764, 799, 807]}, "dispersion_cm-1": {"(ζ, 0, 0)": {"ζ = 0": [-71, -63, -63, 0, 0, 0, 77, 97, 99, 103, 103, 109, 109, 112, 119, 126, 129, 169, 221, 222, 231, 260, 280, 286, 286, 292, 346, 349, 351, 370, 370, 373, 376, 404, 426, 433, 579, 592, 674, 674, 703, 715, 794, 804, 814], "ζ = 1/4*": [-101, 56, 63, 69, 85, 97, 101, 103, 103, 107, 113, 120, 123, 131, 136, 159, 161, 173, 212, 235, 241, 251, 260, 270, 294, 302, 328, 332, 343, 361, 367, 380, 388, 415, 423, 444, 575, 612, 680, 685, 702, 712, 795, 799, 809], "ζ = 1/2": [-117, 79, 85, 97, 97, 99, 104, 110, 116, 126, 127, 139, 147, 153, 158, 166, 186, 197, 221, 235, 239, 259, 269, 270, 297, 307, 318, 323, 330, 338, 350, 394, 397, 418, 425, 451, 572, 651, 660, 687, 708, 723, 789, 798, 803]}, "(ζ, ζ, 0)": {"ζ = 0": [-71, -63, -63, 0, 0, 0, 77, 97, 99, 103, 103, 109, 109, 112, 119, 126, 129, 169, 221, 222, 231, 260, 280, 286, 286, 292, 346, 349, 351, 370, 370, 373, 376, 404, 426, 433, 579, 592, 674, 674, 703, 715, 794, 804, 814], "ζ = 1/3*": [63, 63, 63, 80, 93, 93, 95, 107, 107, 117, 125, 125, 156, 156, 167, 196, 196, 199, 232, 239, 245, 245, 268, 268, 296, 296, 296, 347, 351, 351, 364, 364, 369, 424, 441, 441, 584, 644, 644, 709, 709, 726, 790, 790, 801], "ζ = 1/2": [-117, 79, 85, 97, 97, 99, 104, 110, 116, 126, 127, 139, 147, 153, 158, 166, 186, 197, 221, 235, 239, 259, 269, 270, 297, 307, 318, 323, 330, 338, 350, 394, 397, 418, 425, 451, 572, 651, 660, 687, 708, 723, 789, 798, 803]}, "(0, 0, ζ)": {"ζ = 0": [-71, -63, -63, 0, 0, 0, 77, 99, 99, 101, 103, 103, 109, 109, 119, 129, 129, 176, 221, 221, 231, 260, 280, 280, 286, 286, 345, 351, 351, 370, 370, 376, 376, 385, 426, 452, 579, 579, 674, 674, 715, 715, 787, 807, 814], "ζ = 1/4*": [-116, -111, -111, 45, 45, 80, 91, 91, 107, 107, 107, 122, 129, 129, 129, 132, 132, 171, 224, 227, 227, 239, 275, 275, 288, 288, 350, 350, 353, 359, 359, 381, 385, 385, 423, 456, 574, 574, 680, 680, 712, 712, 788, 806, 813], "ζ = 1/2": [-137, -137, -134, 73, 73, 78, 78, 106, 109, 109, 126, 133, 133, 140, 141, 141, 158, 158, 212, 216, 230, 230, 275, 275, 292, 292, 334, 334, 364, 366, 366, 373, 387, 387, 422, 459, 569, 569, 687, 687, 708, 708, 789, 806, 813]}}, "density_of_states": {"bin_width_cm-1": 50, "percent_of_modes": [1, 10, 18, 8, 8, 9, 10, 8, 6, 1, 0, 3, 2, 4, 5, 4, 2], "percent_imaginary": 3.0}, "mean_frequency_cm-1": null, "zero_point_energy_meV_per_atom": null, "vibrational_entropy_J_per_K_mol_atoms": null, "isochoric_heat_capacity_J_per_K_mol_atoms": null}, "ground_state": {"method": "r²SCAN", "program": "our DFT code", "energy_above_hull_meV_per_atom": 0, "magnetic_order": "none"}, "notes_on_the_results": {"notes": ["There are imaginary modes at 4 of the 4 wavevectors that were calculated. The lowest calculated mode is 137i cm⁻¹ at A. It has 100% of its kinetic energy on O. O moves furthest. So the crystal would distort at 0 K, unless zero-point motion prevents it. Heat can make such a structure stable, which harmonic phonons can't show.", "The optical frequencies at Γ are without the shift of the longitudinal modes, which takes none above the highest.", "The sums over the modes don't count as values, since they need every mode to be real. With every imaginary mode, which is 3.0% of all, taken as a real one of the same size, the sums over the zone give a mean frequency of 319 cm⁻¹, a zero-point energy of 59.3 meV per atom, and at 298 K an entropy of 23.8 and a heat capacity of 19.9 J/(K·mol of atoms). The lowest gap in the spectrum runs from 459 to 569 cm⁻¹."]}, "run_times": {"this_property": ["Our DFT code, r²SCAN single point (15 atoms, 144 k-points): 15 s on 4 vCPUs (AMD EPYC).", "Our DFT code, r²SCAN single point, 52 runs: from 10 s (15 atoms, 144 k-points) to 25 s (30 atoms, 72 k-points) on 16 vCPUs (AMD EPYC), summing to 16 min.", "Our DFT code, r²SCAN DFPT permittivity and Born charges with their ground state (15 atoms, 100 k-points, further k-points of its own for the field's response): 16 s on 16 vCPUs (AMD EPYC).", "phonopy, phonon spectrum and thermal properties from given force constants (15 atoms): 5 s on 4 vCPUs (AMD EPYC).", "phonopy, phonon density of states from given force constants (15 atoms): 3 s on 4 vCPUs (AMD EPYC).", "phonopy, phonon dispersion from given force constants (15 atoms): 2 s on 4 vCPUs (AMD EPYC).", "Together these used 4.4 vCPU-hours."]}}